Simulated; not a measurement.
{"property": "core-level binding energies and their shifts (XPS)", "surface": "hydroxylated hexagonal La₂O₃(0001), with 10.0 OH per nm²", "species": "What this step leaves on the surface.", "step": "First ligand exchange, on hydroxylated hexagonal La₂O₃(0001), with 10.0 OH per nm²: AlMe₃ monomer binds at O–H and loses Me as CH₄", "equation": "O–H* + AlMe₃ → O–AlMe₂* + CH₄", "notation": "A star marks what is bound to the surface. Me is methyl. AlMe₃ arrives as a monomer. Such compounds can form dimers or chains, and the energies leave out what it takes to part those.", "molecules": ["AlMe₃, trimethylaluminium (TMA)", "CH₄, methane"], "structure_from": "r²SCAN+rVV10 in our DFT code relaxed it, after a search with a learned potential. In that functional the step's energy is -3.29 eV, where a negative one is downhill. That doesn't show that the step occurs, and the product may have lower forms.", "series": ["Core levels after a step on several surfaces: AlMe₃ monomer binds at X–H and loses Me as CH₄, changing the surface", "Core levels after a step on hydroxylated hexagonal La₂O₃(0001), with 10.0 OH per nm²: MMe₃ binds at O–H and loses Me as CH₄, changing the central atom M"], "slab": "The slab was cut from the bulk crystal, with 2 layers of five planes, of which the lowest is held. Water was split on it, at places that were sought with the learned potential PET-MAD and ranked in r²SCAN+rVV10. Its top layer is an oxyhydroxide, with one OH in twelve buried. Its back is bare and relaxed. Here its cell has 60 O, 36 La, 17 H, Al and 2 C in all, on 1.20 nm², which makes 0.83 of the added species per nm². The ending has many forms. This is the lowest that a search found in this cell, and an adsorbate may bring about a lower one. The clean face is metastable, as a rearranged form of a slab of 108 atoms lies about 0.2 eV lower in r²SCAN+rVV10.", "definition": "A binding energy is the energy that takes one electron out of that atom's core shell, with the other electrons relaxed and the nuclei held, as in the main line of an X-ray photoelectron spectrum (XPS). It counts from the clean face's vacuum level, with the substrate's own lines held where they are on the clean face, as spectra are aligned in practice. A measured spectrum counts from the sample's Fermi level, and so lies several eV lower, so it's the distances between the lines here, the substrate's included, that compare with one. A shift is this line less the other, so that a positive one is a higher binding energy. Its initial-state part is the change in the depth of the shell's Kohn–Sham level without a hole, and its final-state part is the rest, which is negative where the hole is better screened. Satellites, multiplets and vibrations are left out.", "method": "Plane-wave PAW DFT in VASP 6.6.1, in r²SCAN, HSE06 and PBEsol, all on that one structure, with a cutoff of 450 eV, real-space projectors, Gaussian smearing of 0.05 eV, the Γ point, and the Coulomb kernel cut off across the vacuum. The PAW files are O, La, H, Al_GW and C. Each energy is the difference of two self-consistent total energies, with and without the hole (ΔSCF). The hole is spherical and has no spin, and the rest of the core is frozen. The runs have no spin. The electron leaves the slab. Our own classical correction turns the thin slab, with a hole in every cell, into a thick solid with one hole. It treats the hole as a charge in a layered dielectric (after Komsa and Pasquarello, Phys. Rev. Lett. 110, 095505, 2013), whose permittivity is the slab's own answer to a field in r²SCAN. With a hole the bands' fillings are held, with few or no empty bands, so VASP's warnings of too few bands and of their order are expected. The energy is minimised until a step gains under 3 meV, or for at most 16 steps (twice, if those still gain over 30), in PBEsol from the ground state's orbitals, and then in each other functional from the last one's. That aims at the state which grows out of the ground state, though where the hole pulls an empty level down, electrons can drift into it. Charges are Bader's, from critic2, and count the hole's own. They're only a rough guide to a shift, since a hole makes its atom's basin swell, and the border between two atoms of one element moves easily. So a species' gain of Bader electrons overstates what the hole draws from the slab, most of all where its atom is bonded to the surface. A bond here is a distance within about 0.4 Å of the sum of two covalent radii. For H that is 0.3 Å, so a line's fragment may be named without an H that bridges to the surface.", "scale": "The calculation gives only differences, so each functional is made to match one measured line of each element, which no shift depends on: Al 2p3/2 at 72.7 eV from the Fermi level in aluminium (as given by Preobrajenski et al., 2021), with HSE06 made to match r²SCAN on AlCl3 gas instead; C 1s at 290.84 eV in CH4 gas (as given by Wang and Chong, 2025); O 1s at 539.9 eV in H2O gas (as given by Ozaki et al., 2016). ", "known_errors": "Our lab check was on OH, water and small molecules on oxides, half of them on TiO₂. r²SCAN missed 14 measured shifts between two lines of one element in one sample by 0.30 eV on average, or 11% of their mean size (HSE06 by 0.31 eV and PBEsol by 0.29 eV), and by 1.1 at most, and had the right sign in 14 of the 14 of 0.2 eV or more. It missed 4 distances between lines of unlike elements by 0.34 eV on average, or 0.16% (HSE06 by 0.26 eV and PBEsol by 0.53 eV), and by 0.5 at most. That met our own marks. It had no case like this one, with such a species on this sort of substrate, so these values' errors may be larger. The scale of Al is set in a metallic crystal, and carries over to other materials less well. On such scales r²SCAN's binding energies of gases were off from measurements by -0.1 to +0.1 eV for Sn, -1.2 to -0.3 eV for Ti, -1.1 to -0.3 eV for Cr, +0.3 to +0.4 eV for Fe and +0.2 to +0.9 eV for Co (at most 0.3%), and no other element was tested. A distance between such a line and another element's has that error too, and shifts between like compounds should be surer. On the molecules by which we chose the PAW files, r²SCAN's shifts differed on average from those of all-electron PySCF, whose whole core relaxes, by 0.15 eV for Al (6%; 6 molecules; 0.09 eV in the final-state part alone), 0.05 eV for C (1%; 10 molecules; 0.03 eV in the final-state part alone) and 0.03 eV for O (2%; 8 molecules; 0.05 eV in the final-state part alone). In tests on a few insulators and semiconductors, a line moved by 0.03 eV on average and 0.16 at most with the holes twice as far apart, at the same coverage (21 holes, in PBEsol); by 0.03 eV on average and 0.10 at most with a thicker slab (9 holes, in PBEsol); by 0.01 eV on average and 0.08 at most with a finer k-mesh (15 holes, in PBEsol); by 0.03 eV on average and 0.13 at most with a cutoff of 600 eV and exact projectors (9 holes, in r²SCAN). Between our thin slabs of one compound, the distance of the substrate's own lines from each other varies by up to about 0.4 eV (0.7 in SrTiO₃). No shift of a surface species from a free molecule was checked against measurements, and such a one also has the error of the face's vacuum level. The lines are for this coverage, and include the field of the species in the other cells. In three PBEsol tests outside metals, a quarter of the coverage moved a line by 0.14 to 0.37 eV, or 14 to 27% of the species' change to the vacuum level. A line also depends on its structure: bonds 0.02 Å shorter moved one molecule's Hf 4f by 0.22 eV.", "doubts_on_the_structure": ["Each line's atom is described by its bonds in the structure that was used."], "not_calculated": "La's line, which charge transfer splits in two.", "substrate": {"about": "Its own lines are of a hole on one atom near the clean slab's middle, which is only 6 Å under its outermost atoms, moved by their initial-state shifts to the mean of that element's atoms there.", "doubt": "The energy of the hole in O was slow to settle, so such a line, and the shifts from it, are less sure.", "binding_energy_eV": {"O 1s": {"r²SCAN": 532.08, "HSE06": 532.0, "PBEsol": 532.34}}, "standard_deviation_of_those_atoms'_levels_in_r²SCAN_eV": {"O": 0.11}, "electronic_permittivity_in_the_slab's_middle_in_r²SCAN": 4.2, "change_of_the_vacuum_level_from_the_clean_face's_in_r²SCAN_eV": 0.65}, "lines": [{"line": "Al 2p3/2", "atom": "Al1", "which_is": "Al in C2H6Al, bonded to 2 C, and to 2 O of the surface", "atoms_like_it_with_itself": 1, "bond_lengths_ang": {"C": [1.99, 2.0], "surface O": [1.76, 1.86]}, "height_over_the_clean_face's_outermost_heavy_atom_ang": 1.1, "doubt": "Its energy was slow to settle, as La₂O₃'s is without a hole too, and so is a little less sure.", "binding_energy_eV": {"r²SCAN": 76.24, "HSE06": 76.18, "PBEsol": 76.14}, "shifts": [{"from": "free AlMe3's Al bonded to 3 C", "eV": {"r²SCAN": -3.1, "HSE06": -3.12, "PBEsol": -3.18}, "initial-state_part_in_r²SCAN_eV": -1.84, "final-state_part_in_r²SCAN_eV": -1.26}], "in_r²SCAN": {"bader_charge_without_and_with_the_hole_e": [2.37, 2.59], "species'_gain_of_bader_electrons_with_the_hole": 0.29, "correction_for_the_hole's_images_already_included_eV": 3.28}}, {"line": "C 1s", "atom": "C2", "which_is": "C in C2H6Al, bonded to 3 H and Al", "atoms_like_it_with_itself": 2, "bond_lengths_ang": {"H": [1.1, 1.1, 1.1], "Al": [1.99]}, "height_over_the_clean_face's_outermost_heavy_atom_ang": 2.3, "doubt": "Its energy was slow to settle, as La₂O₃'s is without a hole too, and so is a little less sure.", "binding_energy_eV": {"r²SCAN": 287.24, "HSE06": 287.28, "PBEsol": 287.31}, "shifts": [{"from": "free AlMe3's C bonded to 3 H and Al", "eV": {"r²SCAN": -2.21, "HSE06": -2.2, "PBEsol": -2.23}, "initial-state_part_in_r²SCAN_eV": -1.19, "final-state_part_in_r²SCAN_eV": -1.02}], "in_r²SCAN": {"bader_charge_without_and_with_the_hole_e": [-0.63, -1.32], "species'_gain_of_bader_electrons_with_the_hole": 0.11, "range_of_the_like_atoms'_initial-state_shifts_from_this_one_eV": [0.0, 0.06], "correction_for_the_hole's_images_already_included_eV": 3.46}}, {"line": "O 1s", "atom": "O3", "which_is": "surface O bonded to H and 2 La, and to Al of the species", "atoms_like_it_with_itself": 1, "bond_lengths_ang": {"H": [0.96], "La": [2.64, 2.72], "species Al": [1.86]}, "height_over_the_clean_face's_outermost_heavy_atom_ang": 0.2, "doubt": "Its energy was slow to settle, as La₂O₃'s is without a hole too, and so is a little less sure.", "binding_energy_eV": {"r²SCAN": 535.46, "HSE06": 535.42, "PBEsol": 535.41}, "shifts": [{"from": "the substrate's own line", "eV": {"r²SCAN": 3.38, "HSE06": 3.41, "PBEsol": 3.08}, "initial-state_part_in_r²SCAN_eV": 1.72, "final-state_part_in_r²SCAN_eV": 1.66}], "in_r²SCAN": {"bader_charge_without_and_with_the_hole_e": [-1.44, -0.89], "correction_for_the_hole's_images_already_included_eV": 3.11}}, {"line": "O 1s", "atom": "O4", "which_is": "surface O bonded to 3 La, and to Al of the species", "atoms_like_it_with_itself": 1, "bond_lengths_ang": {"La": [2.43, 2.46, 2.96], "species Al": [1.76]}, "height_over_the_clean_face's_outermost_heavy_atom_ang": -0.3, "doubt": "Its energy was slow to settle, as La₂O₃'s is without a hole too, and so is a little less sure.", "binding_energy_eV": {"r²SCAN": 532.57, "HSE06": 532.5, "PBEsol": 532.74}, "shifts": [{"from": "the substrate's own line", "eV": {"r²SCAN": 0.49, "HSE06": 0.5, "PBEsol": 0.41}, "initial-state_part_in_r²SCAN_eV": -0.14, "final-state_part_in_r²SCAN_eV": 0.63}], "in_r²SCAN": {"bader_charge_without_and_with_the_hole_e": [-1.51, -0.89], "correction_for_the_hole's_images_already_included_eV": 3.05}}, {"line": "O 1s", "atom": "O5", "which_is": "surface O bonded to 5 La", "atoms_like_it_with_itself": 1, "bond_lengths_ang": {"La": [2.44, 2.49, 2.68, 2.77, 3.01]}, "height_over_the_clean_face's_outermost_heavy_atom_ang": -3.3, "doubt": "Its energy was slow to settle, as La₂O₃'s is without a hole too, and so is a little less sure.", "binding_energy_eV": {"r²SCAN": 531.63, "HSE06": 531.53, "PBEsol": 531.89}, "shifts": [{"from": "the substrate's own line", "eV": {"r²SCAN": -0.45, "HSE06": -0.48, "PBEsol": -0.45}, "initial-state_part_in_r²SCAN_eV": -0.31, "final-state_part_in_r²SCAN_eV": -0.14}], "in_r²SCAN": {"bader_charge_without_and_with_the_hole_e": [-1.39, -0.85], "correction_for_the_hole's_images_already_included_eV": 2.79}}], "agreement_of_the_functionals": {"shifts_whose_sign_they_agree_on": 5, "shifts_whose_sign_they_disagree_on": 0, "their_mean_span": "0.12 eV, or 6% of the shifts' mean size"}, "clean_face's_top_atoms'_binding_energies_in_r²SCAN_eV": ["O bonded to H and 2 La, 0.0 Å deep: 534.17", "O bonded to H and 3 La, 0.3 Å deep: 534.66", "O bonded to 4 La, 2.4 Å deep: 532.16", "O bonded to 6 La, 3.3 Å deep: 531.82", "O bonded to 5 La, 3.2 Å deep: 531.90"], "structure": {"about": "In Å, with z along the outward normal. The atoms with lines are numbered, and the rest of the species and the slab's nearest atoms follow.", "cell_ang": [[11.786, 0.0, 0.0], [-5.893, 10.207, 0.0], [0.0, 0.0, 25.0]], "atoms": ["Al1 0.00 0.00 0.00", "C2 -0.46 -1.52 1.20", "O3 1.60 -0.22 -0.91", "O4 -1.01 0.13 -1.43", "O5 -5.51 -0.04 -4.43", "C 0.18 1.71 1.02", "H 0.56 2.58 0.46", "H 0.84 1.59 1.88", "H -0.79 2.03 1.44", "H -1.03 -1.15 2.06", "H -1.08 -2.30 0.74", "H 0.41 -2.03 1.63", "H 2.40 0.18 -0.56", "H -0.88 2.67 -1.08", "H 0.55 -2.81 -0.51", "H 2.34 2.53 -1.01", "La -1.53 -1.86 -2.74", "La -7.26 -0.80 -5.94", "La 0.57 1.14 -3.03", "La -5.32 -2.04 -2.96", "H -3.43 -0.52 -1.00", "La 2.53 -1.88 -2.74", "La -3.41 -0.75 -5.95", "H -3.31 -3.19 -0.47", "La -7.21 1.59 -2.98", "O -0.87 2.91 -2.01", "O 0.58 -3.02 -1.45", "O -5.17 2.64 -3.35", "O -3.82 -0.39 -1.87", "La -3.08 1.77 -2.78", "O -5.31 -1.93 -6.73", "La -5.31 2.59 -5.88", "O 2.33 2.52 -1.97", "O -1.65 0.63 -4.34", "O 0.52 -1.21 -3.69", "O -7.27 -0.47 -1.74"]}, "run_times": ["the ground state of a slab in VASP, in PBEsol and then r²SCAN and then HSE06, with its answer to a field (116 atoms): 6,787 s on 16 vCPUs (AMD EPYC).", "a core hole of a slab in VASP, in PBEsol and then r²SCAN and then HSE06, 5 runs (116 atoms): 1,936 to 2,895 s each on 16 vCPUs (AMD EPYC, Intel Xeon)."]}